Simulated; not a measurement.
{"formula": "K2Cu2PdSe4", "space_group": "C2/m", "property": "relaxed structure and formation energy", "method": {"name": "r²SCAN", "program": "dft", "known_error": "On compounds other than oxides and halides in our tests, it missed measured formation enthalpies by 0.06 eV per atom and volumes by 1.6% on average. Its competing phases and elements may have used any of our builds. Put on one zero, their energies agreed within 0.13 meV per atom in nine of ten, but about one magnetic run in fifty ended in another state."}, "notes": ["A learned potential took the relaxation's first steps, and DFT finished it. No distortion of lower symmetry was looked for, except any that an order of spins or orbitals brings, so the crystal may be unstable against one.", "The hull is built from a list of measured and predicted phases of these elements, in the same method. Most of those were relaxed by a learned potential and then loosely by DFT, which in a few left the potential's cell as it was.", "In our tests the cohesive energies of 22 transition metals missed by 0.4 eV per atom on average, and a compound carries its elements' errors in proportion.", "The states at the Fermi level are averaged over about 0.1 eV.", "A label such as Se1 counts that element's sites, in the structure's order.", "Our list of phases has no other structure of this formula, so none was compared."], "values": {"formation_energy_eV_per_atom": -0.652, "energy_above_hull_meV_per_atom": 69, "cohesive_energy_eV_per_atom": 3.29, "band_gap_eV": 0.0, "states_at_fermi_level_per_eV_per_atom": 0.33, "unenhanced_sommerfeld_coefficient_mJ_per_K2_per_mol_of_atoms": 0.79, "density_g_per_cm3": 5.13, "volume_Å3_per_atom": 22.56, "magnetic_order": "none", "dimensions_of_bonding": 3, "is_polar": false, "nearest_neighbours_Å": {"Cu–Se": 2.42, "Pd–Se": 2.6, "K–Se": 3.27}, "neighbours": {"K": "7 Se at 3.27 to 3.42 Å", "Cu": "4 Se (1 at 2.42, 2 at 2.44 and 1 at 2.47 Å) and 2 Cu at 2.58 Å [CuSe₄ tetrahedron, angles 97 to 119°]", "Pd": "6 Se (4 at 2.60 and 2 at 2.62 Å) [PdSe₆ octahedron, angles 82 to 98°]", "Se1": "3 Cu (2 at 2.44 and 1 at 2.47 Å), 1 Pd at 2.62 Å and 3 K (1 at 3.27 and 2 at 3.31 Å)", "Se2": "1 Cu at 2.42 Å, 2 Pd at 2.60 Å and 4 K (2 at 3.41 and 2 at 3.42 Å)"}, "shortest_distances_of_other_pairs_Å": {"Cu–Pd": 3.47, "K–Cu": 3.48, "K–K": 3.72, "Pd–Pd": 3.93, "K–Pd": 3.96}, "lowest_mixture_of_other_formulas": [{"formula": "KCu2Se2", "space_group": "I4/mmm", "share_of_atoms": 0.556, "formation_energy_eV_per_atom": -0.648, "structure_is_from": "the Materials Project"}, {"formula": "K2Pd3Se4", "space_group": "Fddd", "share_of_atoms": 0.2, "formation_energy_eV_per_atom": -0.81, "structure_is_from": "the Materials Project"}, {"formula": "KPd2Se3", "space_group": "R-3m", "share_of_atoms": 0.133, "formation_energy_eV_per_atom": -0.699, "structure_is_by_analogy": true}, {"formula": "K2Se3", "space_group": "Cmc2_1", "share_of_atoms": 0.111, "formation_energy_eV_per_atom": -0.954, "structure_is_from": "the Materials Project"}], "energy_above_that_mixture_meV_per_atom": 69}, "structure": {"cell": {"a": 14.743, "b": 3.93, "c": 7.504, "beta": 110.93}, "sites": [["K", "4i", 0.1337, 0, 0.5604], ["Cu", "4i", 0.3093, 0, 0.0164], ["Pd", "2a", 0, 0, 0], ["Se", "4i", 0.1889, 0, 0.1748], ["Se", "4i", 0.4802, 0, 0.2103]], "relaxed_in": "r²SCAN", "before_relaxation": {"source": "a calculated one from the Alexandria database", "space_group": "C2/m", "cell": {"a": 14.929, "b": 3.985, "c": 7.554, "beta": 110.91}, "sites": [["K", "4i", 0.1344, 0, 0.5617], ["Cu", "4i", 0.3092, 0, 0.0165], ["Pd", "2a", 0, 0, 0], ["Se", "4i", 0.1879, 0, 0.1735], ["Se", "4i", 0.4799, 0, 0.2076]]}}, "notes_on_the_results": {"notes": ["Through its 4 Se, Cu shares edges with 2 Cu and 2 Pd, and corners with 2 Cu (Cu–Se–Cu 107°) and 1 Pd. Through its 6 Se, Pd shares edges with 4 Cu and 2 Pd, and corners with 2 Cu. That count leaves out K.", "The formation energy is relative to bcc K, fcc Cu, fcc Pd (ferromagnetic in r²SCAN, unlike the real metal; the moments lower that metal by about 10 meV per Pd atom) and trigonal Se.", "No lower state came from starting with parallel or opposed spins."]}, "run_times": {"relaxation_and_ground_state": ["The learned potential PET-MAD, first guess at the structure, which DFT may not use (9 atoms): 11 s on 4 vCPUs (AMD EPYC).", "r²SCAN single point, 5 runs (9 atoms): from 12 s (160 k-points, light settings) to 18 s (48 k-points, spin-polarised) on 4 vCPUs (Intel Xeon), summing to 77 s.", "r²SCAN single point, 8 runs: from 11 s (9 atoms, 480 k-points) to 49 s (18 atoms, 96 k-points, spin-polarised, light settings) on 16 vCPUs (Intel Xeon), summing to 3.8 min.", "r²SCAN relaxation (9 atoms, 200 k-points, 6 steps): 12 s on 16 vCPUs (Intel Xeon).", "r²SCAN single point with band energies (9 atoms, 240 k-points, bands at 333 k-points): 19 s on 16 vCPUs (Intel Xeon).", "Together these used 74 vCPU-minutes."]}}